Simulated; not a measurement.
{"formula": "LiInTe2", "space_group": "I-42d", "property": "an insulator's quasiparticle gap, as photoemission measures it", "method": {"name": "G₀W₀, starting from the crystal as relaxed in r²SCAN+rVV10", "program": "dft", "settings": {"start": "r²SCAN"}, "as_run": ["G₀W₀ from r²SCAN, by the DFT code, on the structure that r²SCAN+rVV10 relaxed in the DFT code, with the screening's full dependence on frequency and without spin–orbit coupling or phonons."], "by_quantity": ["band gap, least direct gap: G₀W₀ from r²SCAN"], "in_general": "One step of many-body perturbation theory corrects a starting functional's band edges for screened exchange and correlation. Excitons, phonons and spin–orbit coupling, which usually lower absorption edges, are left out. Started from r²SCAN it averaged 0.1 eV above 24 simple solids' measured gaps, and started from HSE06 0.3, scattering by 0.2. From r²SCAN, shallow filled d levels left gaps too narrow, by 1.4 eV in CuCl and 0.5 in ZnO, probably partly because our basis is incomplete. The DFT code calculates the quasiparticle levels. Our own scripts extrapolate them in plane waves and k-points, interpolate the corrections onto the crystal's denser bands, and for heavy atoms may estimate spin–orbit coupling from its effect in r²SCAN."}, "notes": ["G₀W₀ from r²SCAN, by the DFT code, on the structure that r²SCAN+rVV10 relaxed in the DFT code, with the screening's full dependence on frequency and without spin–orbit coupling or phonons."], "structure": {"cell": {"a": 6.441, "c": 12.598}, "sites": [["Li", "4a", 0, 0, 0], ["In", "4b", 0, 0, 0.5], ["Te", "8d", 0.2422, 0.25, 0.125]], "relaxed_in": "r²SCAN+rVV10", "starting_structure": "a calculated one from the Materials Project"}, "values": {"band_gap_by_G₀W₀_from_r²SCAN_in_eV": 2.74, "least_direct_gap_by_G₀W₀_from_r²SCAN_in_eV": 2.74, "excess_of_the_least_direct_gap_over_the_band_gap_by_G₀W₀_from_r²SCAN_in_eV": 0}, "notes_on_the_results": {"notes": ["Band gap by G₀W₀: 2.74 eV, direct, at Γ.", "In r²SCAN without rVV10, G₀W₀'s two edge states lie 1.97 eV apart. With bare exact exchange in place of r²SCAN's exchange and correlation they would lie 7.3 eV apart, so screening takes back 4.6 eV. The quasiparticles' weights Z are 0.77 at the top and 0.79 at the bottom.", "Convergence: 32 k-points, with the screening and the empty bands cut off at 100 eV, give an unconverged 2.70 eV. Extrapolating the mesh, from 16 and 32 points, changes that by +0.03 eV. Extrapolating the basis, by runs with harder PAW files and cutoffs of up to 260 eV on a coarser mesh, and by a remainder that is fitted to higher cutoffs in small cells, changes it by +0.01 eV. The numerical error is about ±0.06 eV, mostly from the basis.", "Spin–orbit coupling narrows r²SCAN's gap by 0.25 eV, and with its effect on each edge G₀W₀ would give about 2.49 eV."], "on_the_method": {"caveats": ["The numerical error is about ±0.06 eV, mostly from the basis."], "uncertainty_of_the_calculation": {"band gap": "0.06 eV"}}}, "run_times": {"this_calculation": ["G₀W₀@r²SCAN quasiparticle energies with their ground state, 5 runs (8 atoms): from 13 s (4 k-points, 641 bands, 100 eV screening cutoff) to 55 s (32 k-points, 641 bands, 100 eV screening cutoff) on 4 vCPUs (AMD EPYC), summing to 2.7 min.", "G₀W₀@r²SCAN quasiparticle energies with their ground state (8 atoms, 4 k-points, 2,544 bands, 260 eV screening cutoff): 81 s on 16 vCPUs (Intel Xeon).", "r²SCAN+rVV10 single point with band energies (8 atoms, 32 k-points, bands at 5 k-points): 14 s on 4 vCPUs (Intel Xeon Platinum 8259CL).", "r²SCAN single point, 2 runs (8 atoms): 10 s (32 k-points) and 13 s (147 k-points) on 4 vCPUs (Intel Xeon).", "r²SCAN single point with band energies, 2 runs (8 atoms, 32 k-points): 7 s (bands at 3 k-points) and 23 s (bands at 39 k-points) on 4 vCPUs (Intel Xeon).", "r²SCAN+SOC single point with band energies (8 atoms, 32 k-points, with a search for the band edges over many further k-points): 27 s on 4 vCPUs (AMD EPYC 9R45).", "Together these used 39 vCPU-minutes."]}}